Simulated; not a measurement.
{"formula": "Ba4PdTaO8", "space_group": "Cmmm", "property": "magnetic ordering temperature, exchange couplings and magnons", "method": {"name": "r²SCAN linear response, with a classical Monte Carlo", "program": "The DFT code and UppASD 6.0.2", "known_error": "On insulators it came within a fifth of the measured ordering temperature for 10 of 16 in our first test, but within a quarter for only 3 of 11 in a second, where it gave 0.5 to 5 times the measured one."}, "notes": ["The spins are turned slightly, with all the electrons free to relax, and the energy is mapped on E = −Σ J e·e over pairs of unit vectors, so a positive J favours parallel spins.", "The response is on a k-mesh of 50 points, with 292 empty bands and a smearing of 0.05 eV.", "The Curie–Weiss temperature is much rougher than an ordering temperature, and can have the wrong sign where couplings compete.", "A coupling's neighbours are the number of such pairs that an atom of its first site has, on average.", "With the same couplings, quantum spins S would have mean-field and Curie–Weiss temperatures (S + 1)/S times as large as these classical ones.", "The values leave out spin–orbit coupling.", "The remaining notes are on the crystal's structure and ground state.", "r²SCAN can choose the wrong magnetic order, or give one to a crystal that really has none."], "caution": "Some of these results are doubtful; see the notes after them.", "values": {"neel_temperature_K": 50, "mean_field_temperature_K": 103, "curie_weiss_temperature_K": -98, "model_keeps_the_order": true, "magnon_bandwidth_meV": 64, "mean_spins_with_what_they_induce_μB": {"Pd": 0.85}, "chief_couplings": [{"pair": "Pd–Pd", "distance_Å": 5.85, "neighbours": 4, "spins": "half opposed", "J_meV": -0.07}, {"pair": "Pd–Pd", "distance_Å": 7.21, "neighbours": 4, "spins": "half opposed", "J_meV": -0.02}, {"pair": "Pd–Pd", "distance_Å": 8.28, "neighbours": 4, "spins": "opposed", "J_meV": -6.99}, {"pair": "Pd–Pd", "distance_Å": 11.69, "neighbours": 2, "spins": "parallel", "J_meV": 0.69}, {"pair": "Pd–Pd", "distance_Å": 11.71, "neighbours": 2, "spins": "parallel", "J_meV": 0.77}]}, "structure": {"cell": {"a": 5.856, "b": 13.178, "c": 5.847}, "sites": [["Ba", "4i", 0, 0.3546, 0], ["Ba", "4j", 0, 0.1434, 0.5], ["Pd", "2a", 0, 0, 0], ["Ta", "2c", 0.5, 0, 0.5], ["O", "4i", 0, 0.1561, 0], ["O", "4j", 0, 0.3468, 0.5], ["O", "8o", 0.2615, 0, 0.2614]], "relaxed_in": "r²SCAN", "starting_structure": "a calculated one, made by putting other elements into a structure from the Materials Project or the Crystallography Open Database and relaxing it with the learned potential PET-OMat"}, "ground_state": {"method": "r²SCAN", "program": "dft", "energy_above_hull_meV_per_atom": 11, "magnetic_order": "antiferromagnetic"}, "notes_on_the_results": {"notes": ["In this calculation it is an insulator.", "All of one atom's couplings add up to: Pd +26.5 meV. In such a sum each counts as positive where it favours this order. The model fades them out between 7 and 14 Å, and each sum is of the faded ones, though the chief couplings are given whole. In the model, parallel spins lie 26 meV per spin above this order, with the structure held.", "In the model this order is stable against every small turn, so no spiral, canting or other order lies lower.", "In one direction its order has next to no stiffness, since its layers or chains are hardly coupled or since couplings cancel, and a lone layer or chain of such spins never quite orders. So the Monte Carlo's figure is only an estimate: the temperature at which the order spreads across the finite sample that was simulated, or across one of its layers. Whether and where the real crystal orders would depend on its anisotropy and on quantum fluctuations, which are left out.", "The magnons are from linear spin-wave theory without anisotropy, and long waves travel at 55 km/s in the fastest direction and 1.4 in the slowest. But the long waves depend too much on distant couplings for that to be given as a value.", "In our tests this response put near neighbours' couplings up to about 4 meV too far in favour of the order that it started from. With couplings as weak as these, that can decide whether the order is stable, and raise its temperature and its magnons' energies and speeds.", "The remaining notes are on the crystal's structure and ground state.", "Without a U, the gap in r²SCAN of a compound with moments on an open d shell can be several times too narrow."]}, "run_times": {"this_property": ["r²SCAN single point (28 atoms, 36 k-points, spin-polarised, light settings): 11 s on 16 vCPUs (AMD EPYC).", "r²SCAN single point with exchange couplings (28 atoms, 50 k-points, spin-polarised): 4.7 min on 16 vCPUs (AMD EPYC).", "UppASD, classical Heisenberg Monte Carlo temperature scan with the model's ground state and spin waves (2 spins and 54 couplings per cell, supercells of some thousands of spins): 24 s on 16 vCPUs (AMD EPYC).", "Together these used 84 vCPU-minutes."]}}